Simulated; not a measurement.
{"formula": "C9H9Br3N2O3", "space_group": "P-1", "property": "effective masses", "method": {"name": "r²SCAN+rVV10 without spin–orbit coupling or phonons, as the bare bands' conductivity masses, averaged over each edge's carriers at 300 K", "program": "The DFT code and BoltzTraP2 26.3.1"}, "notes": ["A carrier's mass is the harmonic mean over directions.", "The distance to the next band is the least at one k-point, among the states within 0.1 eV of the edge.", "Values are capped at 50 mₑ. A heavier mass is only rough, and the interpolation's noise can make it far too light.", "Coordinates of k are in the reciprocal axes of the conventional cell.", "The remaining notes are on the crystal's structure and ground state.", "In a crystal of molecules, the gap in r²SCAN+rVV10 was typically 35 to 45% narrower than by G₀W₀ in our tests."], "values": {"electron_mass_mₑ": 6.8, "electron_masses_by_direction_mₑ": {"at 6° from a": 2.9, "at 19° from the normal to the ab plane": 12, "at 3° from the normal to the ac plane": "over 50"}, "electron_density_of_states_mass_mₑ": 7.0, "effective_density_of_conduction_states_at_300_K_per_cm3": 4.6e+20, "conduction_bottom_at": "zone-boundary point k = (0, 0.5, 0.5)", "distance_to_the_next_conduction_band_eV": 0.11, "hole_mass_mₑ": 4.8, "hole_masses_by_direction_mₑ": {"at 4° from the normal to the bc plane": 2.2, "at 14° from c": 9.4, "at 15° from the normal to the ac plane": 18}, "hole_density_of_states_mass_mₑ": 6.6, "effective_density_of_valence_states_at_300_K_per_cm3": 4.3e+20, "valence_top_at": "near k = (0.54, 0.36, 0.62)", "distance_to_the_next_valence_band_eV": 0.0}, "structure": {"cell": {"a": 8.853, "b": 9.07, "c": 9.088, "alpha": 70.42, "beta": 63.18, "gamma": 75.48}, "sites": [["C", "2i", 0.014, 0.1374, 0.3017], ["C", "2i", 0.1628, 0.2013, 0.2881], ["C", "2i", 0.2768, 0.2722, 0.7291], ["C", "2i", 0.2915, 0.8432, 0.5338], ["C", "2i", 0.3495, 0.3702, 0.7614], ["C", "2i", 0.3864, 0.8919, 0.9534], ["C", "2i", 0.4432, 0.7668, 0.4192], ["C", "2i", 0.4626, 0.1927, 0.164], ["C", "2i", 0.4735, 0.654, 0.3332], ["H", "2i", 0.0101, 0.173, 0.1753], ["H", "2i", 0.0324, 0.0085, 0.3376], ["H", "2i", 0.129, 0.7132, 0.5362], ["H", "2i", 0.2707, 0.8725, 0.9511], ["H", "2i", 0.3834, 0.1027, 0.586], ["H", "2i", 0.3774, 0.8505, 0.084], ["H", "2i", 0.3932, 1.0184, 0.9116], ["H", "2i", 0.4537, 0.3204, 0.1126], ["H", "2i", 0.4642, 0.1649, 0.2898], ["O", "2i", 0.1468, 0.297, 0.3621], ["O", "2i", 0.303, 0.9445, 0.5913], ["O", "2i", 0.3094, 0.1398, 0.1858], ["N", "2i", 0.1393, 0.8015, 0.5749], ["N", "2i", 0.4012, 0.1914, 0.6213], ["Br", "2i", 0.0486, 0.249, 0.8082], ["Br", "2i", 0.235, 0.5059, 0.9034], ["Br", "2i", 0.3174, 0.5438, 0.3405]], "relaxed_in": "r²SCAN+rVV10", "starting_structure": "a measured one from the Crystallography Open Database"}, "ground_state": {"method": "r²SCAN+rVV10", "program": "dft", "energy_above_hull_meV_per_atom": 284, "magnetic_order": "none"}, "notes_on_the_results": {"notes": ["Electrons, whose edge lies at the zone-boundary point k = (0, 0.5, 0.5): 2.86 mₑ at 6° from a, 12.4 at 19° from the normal to the ab plane and 110 at 3° from the normal to the ac plane, with a harmonic mean of 6.83. Their density-of-states mass, with all bands and valleys, is 7.00 mₑ. At the edge's own wavevector, the next band lies 0.18 eV higher. Among the states within 0.1 eV of the edge, that vertical distance falls to about 0.11 eV.", "The remaining notes are on the crystal's structure and ground state.", "Its volume ends 7% smaller than in the measured structure from which it began. The calculation leaves out thermal and zero-point expansion."], "on_the_method": {"known_error": "We have no test on crystals of molecules or on bands as narrow as its electrons' and holes', whose masses depend strongly on the functional, and whose real carriers often hop as small polarons."}}, "run_times": {"this_property": ["r²SCAN+rVV10 single point with band energies, 6 runs (52 atoms, 3×3×3 k-mesh): from 16 s (bands at 1 k-point) to 1.8 min (bands at 320 k-points) on 16 vCPUs (Intel Xeon), summing to 6.5 min.", "BoltzTraP2, band interpolation and Boltzmann transport (52 atoms, 5 bands, 564 irreducible k-points): 6 s on 4 vCPUs (AMD EPYC).", "Together these used 1.7 vCPU-hours."]}}